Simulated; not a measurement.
{"formula": "BeS", "space_group": "F-43m", "property": "electronic permittivity and Born charges", "method": {"name": "HSE06 perturbation theory, with the ions held, on the structure from r²SCAN", "program": "dft", "known_error": "In our tests of HSE06 on 19 crystals without moments, the electronic permittivity was typically 2% from the measured one, and at worst 35% too low."}, "notes": ["The indices and the reflectance, at normal incidence, hold well below the gap and above the vibrations, and the polarisability is by Clausius and Mossotti's relation.", "The structure's stability wasn't tested in HSE06.", "The remaining notes are on the crystal's structure and ground state.", "The gap in r²SCAN is typically 20 to 30% too narrow, by our tests."], "values": {"electronic_permittivity": 4.9, "refractive_index": 2.21, "principal_refractive_indices": [2.215, 2.215, 2.215], "birefringence": 0.0, "reflectance_below_the_gap": 0.143, "electronic_polarisability_Å3_per_formula_unit": 3.9, "electronic_permittivity_tensor": [[4.9, 0, 0], [0, 4.9, 0], [0, 0, 4.9]], "born_charges_e": [{"site": "Be", "mean": 1.66}, {"site": "S", "mean": -1.66}]}, "structure": {"cell": {"a": 4.869}, "sites": [["Be", "4a", 0, 0, 0], ["S", "4c", 0.25, 0.25, 0.25]], "relaxed_in": "r²SCAN", "starting_structure": "a measured one from the Crystallography Open Database"}, "ground_state": {"method": "r²SCAN", "program": "dft", "energy_above_hull_meV_per_atom": 0, "magnetic_order": "none"}, "run_times": {"this_property": ["HSE06 single point (2 atoms, 5×5×5 k-mesh): 8 s on 16 vCPUs (AMD EPYC).", "HSE06 DFPT permittivity and Born charges with their ground state (2 atoms, 5×5×5 k-mesh, 6×6×6 k-mesh for the field's response in a reduced basis, 4×4×4 k-mesh for the exact exchange in that response): 12 s on 16 vCPUs (AMD EPYC).", "Together these used 5.3 vCPU-minutes."]}}